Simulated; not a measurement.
{"series": "A free film of polar orthorhombic (Pca2₁) HfO2 with (111) faces, 5 layers of cations thick, at its crystal's own lattice, with n × (H2O taken up) on each face of the cell, with 1 × (H⁺ taken off on the polarisation's positive face and H⁺ added on its negative one) in the cell", "what_changes": "the number n", "about": "These values are gathered from the members' own records, and the series may have further members that aren't given here. A pair of members is compared in the methods that have both. The methods disagree on it if two put it in opposite orders, each by more than any stated margin, and it's otherwise too close to tell if one is within that margin. Signs are counted likewise. A percentage is null where the mean size is within the margin. Agreement between methods doesn't show that they're right.", "quantities": [{"quantity": "the mean surface energy of its two faces, against free H2O at 0 K, in J/m²", "methods_and_checks": ["Single points, in VASP unless another code is named, on r²SCAN+rVV10 structures that the learned potential PET-MAD searched, at 0 K with static nuclei. One-shot HSE06 is HSE06's energy and levels on r²SCAN+rVV10's orbitals, without self-consistency. It hasn't been checked against measurements. A search with twice the effort, from another seed, found a lower form, by over 0.02 J/m², in 3 of 34 films with an ending or moved ions that keep their phase. The largest gain was 0.09 J/m², or 8% of their mean surface energy. The records give the forms so found, but a film with no such start may have missed as much."], "members": [{"member": "n = 1", "r²SCAN+rVV10": 1.014, "r²SCAN": 0.818, "PBEsol": 0.756, "LDA": 0.85, "one-shot HSE06": 0.761}, {"member": "n = 2", "r²SCAN+rVV10": 0.485, "r²SCAN": 0.351, "PBEsol": 0.301, "LDA": 0.25, "one-shot HSE06": 0.37}, {"member": "n = 3", "r²SCAN+rVV10": 0.083, "r²SCAN": -0.004, "PBEsol": -0.077, "LDA": -0.281, "one-shot HSE06": 0.072}, {"member": "n = 4", "note": "The first empty level of the film lies so near the vacuum's that it may be a state of the vacuum. Some of its molecules are on no cation, and its levels depend on how those are turned, so they aren't compared.", "r²SCAN+rVV10": -0.294, "r²SCAN": -0.331, "PBEsol": -0.414, "LDA": -0.746, "one-shot HSE06": -0.199}], "agreement": {"margin": 0.02, "all methods": {"on_each_member's_sign": {"agree": 3, "disagree": 1}, "on_each_pair's_order": {"agree": 6, "disagree": 0}}, "r²SCAN against r²SCAN+rVV10": {"on_each_member's_sign": {"agree": 3, "disagree": 0, "too_close_to_tell": 1}, "on_each_pair's_order": {"agree": 6, "disagree": 0}, "mean_difference": -0.114, "mean_absolute_difference_as_percent_of_the_mean_size": 24.2, "mean_absolute_difference_in_changes_between_members_as_percent_of_their_mean_size": 12.1}, "PBEsol against r²SCAN+rVV10": {"on_each_member's_sign": {"agree": 3, "disagree": 1}, "on_each_pair's_order": {"agree": 6, "disagree": 0}, "mean_difference": -0.18, "mean_absolute_difference_as_percent_of_the_mean_size": 38.5, "mean_absolute_difference_in_changes_between_members_as_percent_of_their_mean_size": 10.1}, "LDA against r²SCAN+rVV10": {"on_each_member's_sign": {"agree": 3, "disagree": 1}, "on_each_pair's_order": {"agree": 6, "disagree": 0}, "mean_difference": -0.304, "mean_absolute_difference_as_percent_of_the_mean_size": 64.8, "mean_absolute_difference_in_changes_between_members_as_percent_of_their_mean_size": 23.0}, "one-shot HSE06 against r²SCAN+rVV10": {"on_each_member's_sign": {"agree": 4, "disagree": 0}, "on_each_pair's_order": {"agree": 6, "disagree": 0}, "mean_difference": -0.071, "mean_absolute_difference_as_percent_of_the_mean_size": 25.3, "mean_absolute_difference_in_changes_between_members_as_percent_of_their_mean_size": 26.5}}}, {"quantity": "the film's energy over the compound's usual crystal, against free H2O at 0 K, in meV per cation", "methods_and_checks": ["Single points, in VASP unless another code is named, on r²SCAN+rVV10 structures that the learned potential PET-MAD searched, at 0 K with static nuclei. One-shot HSE06 is HSE06's energy and levels on r²SCAN+rVV10's orbitals, without self-consistency. It hasn't been checked against measurements. A search with twice the effort, from another seed, found a lower form, by over 0.02 J/m², in 3 of 34 films with an ending or moved ions that keep their phase. The largest gain was 0.09 J/m², or 8% of their mean surface energy. The records give the forms so found, but a film with no such start may have missed as much."], "members": [{"member": "n = 1", "r²SCAN+rVV10": 329.0, "r²SCAN": 291.1, "PBEsol": 271.9, "LDA": 286.9, "one-shot HSE06": 285.2}, {"member": "n = 2", "r²SCAN+rVV10": 180.7, "r²SCAN": 160.0, "PBEsol": 144.3, "LDA": 118.6, "one-shot HSE06": 175.7}, {"member": "n = 3", "r²SCAN+rVV10": 68.1, "r²SCAN": 60.6, "PBEsol": 38.5, "LDA": -30.3, "one-shot HSE06": 91.9}, {"member": "n = 4", "note": "The first empty level of the film lies so near the vacuum's that it may be a state of the vacuum. Some of its molecules are on no cation, and its levels depend on how those are turned, so they aren't compared.", "r²SCAN+rVV10": -37.7, "r²SCAN": -31.2, "PBEsol": -56.0, "LDA": -160.4, "one-shot HSE06": 16.0}], "agreement": {"margin": 3.0, "all methods": {"on_each_member's_sign": {"agree": 2, "disagree": 2}, "on_each_pair's_order": {"agree": 6, "disagree": 0}}, "r²SCAN against r²SCAN+rVV10": {"on_each_member's_sign": {"agree": 4, "disagree": 0}, "on_each_pair's_order": {"agree": 6, "disagree": 0}, "mean_difference": -14.9, "mean_absolute_difference_as_percent_of_the_mean_size": 11.8, "mean_absolute_difference_in_changes_between_members_as_percent_of_their_mean_size": 12.1}, "PBEsol against r²SCAN+rVV10": {"on_each_member's_sign": {"agree": 4, "disagree": 0}, "on_each_pair's_order": {"agree": 6, "disagree": 0}, "mean_difference": -35.3, "mean_absolute_difference_as_percent_of_the_mean_size": 23.0, "mean_absolute_difference_in_changes_between_members_as_percent_of_their_mean_size": 10.2}, "LDA against r²SCAN+rVV10": {"on_each_member's_sign": {"agree": 3, "disagree": 1}, "on_each_pair's_order": {"agree": 6, "disagree": 0}, "mean_difference": -81.3, "mean_absolute_difference_as_percent_of_the_mean_size": 52.9, "mean_absolute_difference_in_changes_between_members_as_percent_of_their_mean_size": 22.9}, "one-shot HSE06 against r²SCAN+rVV10": {"on_each_member's_sign": {"agree": 3, "disagree": 1}, "on_each_pair's_order": {"agree": 6, "disagree": 0}, "mean_difference": 7.18, "mean_absolute_difference_as_percent_of_the_mean_size": 20.5, "mean_absolute_difference_in_changes_between_members_as_percent_of_their_mean_size": 26.5}}}, {"quantity": "the film's gap, in eV", "methods_and_checks": ["Single points, in VASP unless another code is named, on r²SCAN+rVV10 structures that the learned potential PET-MAD searched, at 0 K with static nuclei. One-shot HSE06 is HSE06's energy and levels on r²SCAN+rVV10's orbitals, without self-consistency. The crystals' ionisation energies in HSE06, one-shot or self-consistent, against 9 from photoemission on oxides and GaN: 7% off on average (our mark is 10%), and 3 are too large in size; the changes between them are 71% off (mark 50%), and 24 of 27 go the right way. This missed our marks. A search with twice the effort, from another seed, found a lower form, by over 0.02 J/m², in 3 of 34 films with an ending or moved ions that keep their phase. The largest gain was 0.09 J/m², or 8% of their mean surface energy. The records give the forms so found, but a film with no such start may have missed as much. With hydrogen on the faces, the levels depend on which of several nearly tied arrangements is lowest. In 33 of our first 94 watered films with several forms, those within 0.1 eV of each other differed by over 0.5 eV in the vacuum's step, and by up to 1.9 eV, or 30% of an ionisation energy. One-shot gaps are wider than self-consistent ones by 10% in TiO2, 32% in CeO2, and within 5% of them in our other compounds that had both."], "members": [{"member": "n = 1", "r²SCAN+rVV10": 4.44, "one-shot HSE06": 5.69}, {"member": "n = 2", "r²SCAN+rVV10": 4.9, "one-shot HSE06": 6.08}, {"member": "n = 3", "r²SCAN+rVV10": 4.87, "one-shot HSE06": 5.87}, {"member": "n = 4", "note": "The first empty level of the film lies so near the vacuum's that it may be a state of the vacuum. Some of its molecules are on no cation, and its levels depend on how those are turned, so they aren't compared."}], "agreement": {"margin": 0.05, "one-shot HSE06 against r²SCAN+rVV10": {"on_each_member's_sign": {"agree": 3, "disagree": 0}, "on_each_pair's_order": {"agree": 2, "disagree": 0, "too_close_to_tell": 1}, "mean_difference": 1.14, "mean_absolute_difference_as_percent_of_the_mean_size": 24.1, "mean_absolute_difference_in_changes_between_members_as_percent_of_their_mean_size": 54.3}}}, {"quantity": "the crystal's ionisation energy through the film's faces, as their mean, in eV", "methods_and_checks": ["Single points, in VASP unless another code is named, on r²SCAN+rVV10 structures that the learned potential PET-MAD searched, at 0 K with static nuclei. One-shot HSE06 is HSE06's energy and levels on r²SCAN+rVV10's orbitals, without self-consistency. The crystals' ionisation energies in HSE06, one-shot or self-consistent, against 9 from photoemission on oxides and GaN: 7% off on average (our mark is 10%), and 3 are too large in size; the changes between them are 71% off (mark 50%), and 24 of 27 go the right way. This missed our marks. A search with twice the effort, from another seed, found a lower form, by over 0.02 J/m², in 3 of 34 films with an ending or moved ions that keep their phase. The largest gain was 0.09 J/m², or 8% of their mean surface energy. The records give the forms so found, but a film with no such start may have missed as much. With hydrogen on the faces, the levels depend on which of several nearly tied arrangements is lowest. In 33 of our first 94 watered films with several forms, those within 0.1 eV of each other differed by over 0.5 eV in the vacuum's step, and by up to 1.9 eV, or 30% of an ionisation energy. One-shot gaps are wider than self-consistent ones by 10% in TiO2, 32% in CeO2, and within 5% of them in our other compounds that had both."], "members": [{"member": "n = 1", "r²SCAN+rVV10": 6.7, "one-shot HSE06": 7.46}, {"member": "n = 2", "r²SCAN+rVV10": 6.34, "one-shot HSE06": 7.09}, {"member": "n = 3", "r²SCAN+rVV10": 6.57, "one-shot HSE06": 7.32}, {"member": "n = 4", "note": "The first empty level of the film lies so near the vacuum's that it may be a state of the vacuum. Some of its molecules are on no cation, and its levels depend on how those are turned, so they aren't compared."}], "agreement": {"margin": 0.05, "one-shot HSE06 against r²SCAN+rVV10": {"on_each_member's_sign": {"agree": 3, "disagree": 0}, "on_each_pair's_order": {"agree": 3, "disagree": 0}, "mean_difference": 0.753, "mean_absolute_difference_as_percent_of_the_mean_size": 11.5, "mean_absolute_difference_in_changes_between_members_as_percent_of_their_mean_size": 2.8}}}, {"quantity": "the energy of the change from the bare film, against free H2O at 0 K, in eV for the whole cell", "methods_and_checks": ["Single points, in VASP unless another code is named, on r²SCAN+rVV10 structures that the learned potential PET-MAD searched, at 0 K with static nuclei. One-shot HSE06 is HSE06's energy and levels on r²SCAN+rVV10's orbitals, without self-consistency. It hasn't been checked against measurements. A search with twice the effort, from another seed, found a lower form, by over 0.02 J/m², in 3 of 34 films with an ending or moved ions that keep their phase. The largest gain was 0.09 J/m², or 8% of their mean surface energy. The records give the forms so found, but a film with no such start may have missed as much."], "members": [{"member": "n = 1", "r²SCAN+rVV10": -4.201, "r²SCAN": -3.831, "PBEsol": -3.736, "LDA": -4.591, "one-shot HSE06": -3.34}, {"member": "n = 2", "r²SCAN+rVV10": -7.167, "r²SCAN": -6.453, "PBEsol": -6.287, "LDA": -7.957, "one-shot HSE06": -5.53}, {"member": "n = 3", "r²SCAN+rVV10": -9.419, "r²SCAN": -8.443, "PBEsol": -8.403, "LDA": -10.935, "one-shot HSE06": -7.206}, {"member": "n = 4", "note": "The first empty level of the film lies so near the vacuum's that it may be a state of the vacuum. Some of its molecules are on no cation, and its levels depend on how those are turned, so they aren't compared.", "r²SCAN+rVV10": -11.535, "r²SCAN": -10.278, "PBEsol": -10.294, "LDA": -13.537, "one-shot HSE06": -8.724}], "agreement": {"margin": 0.03, "all methods": {"on_each_member's_sign": {"agree": 4, "disagree": 0}, "on_each_pair's_order": {"agree": 6, "disagree": 0}}, "r²SCAN against r²SCAN+rVV10": {"on_each_member's_sign": {"agree": 4, "disagree": 0}, "on_each_pair's_order": {"agree": 6, "disagree": 0}, "mean_difference": 0.829, "mean_absolute_difference_as_percent_of_the_mean_size": 10.3, "mean_absolute_difference_in_changes_between_members_as_percent_of_their_mean_size": 12.1}, "PBEsol against r²SCAN+rVV10": {"on_each_member's_sign": {"agree": 4, "disagree": 0}, "on_each_pair's_order": {"agree": 6, "disagree": 0}, "mean_difference": 0.9, "mean_absolute_difference_as_percent_of_the_mean_size": 11.1, "mean_absolute_difference_in_changes_between_members_as_percent_of_their_mean_size": 10.2}, "LDA against r²SCAN+rVV10": {"on_each_member's_sign": {"agree": 4, "disagree": 0}, "on_each_pair's_order": {"agree": 6, "disagree": 0}, "mean_difference": -1.17, "mean_absolute_difference_as_percent_of_the_mean_size": 14.5, "mean_absolute_difference_in_changes_between_members_as_percent_of_their_mean_size": 22.9}, "one-shot HSE06 against r²SCAN+rVV10": {"on_each_member's_sign": {"agree": 4, "disagree": 0}, "on_each_pair's_order": {"agree": 6, "disagree": 0}, "mean_difference": 1.88, "mean_absolute_difference_as_percent_of_the_mean_size": 23.3, "mean_absolute_difference_in_changes_between_members_as_percent_of_their_mean_size": 26.5}}}, {"quantity": "the mean surface stress, in N/m", "methods_and_checks": ["Single points, in VASP unless another code is named, on r²SCAN+rVV10 structures that the learned potential PET-MAD searched, at 0 K with static nuclei. One-shot HSE06 is HSE06's energy and levels on r²SCAN+rVV10's orbitals, without self-consistency. It hasn't been checked against measurements. A search with twice the effort, from another seed, found a lower form, by over 0.02 J/m², in 3 of 34 films with an ending or moved ions that keep their phase. The largest gain was 0.09 J/m², or 8% of their mean surface energy. The records give the forms so found, but a film with no such start may have missed as much."], "members": [{"member": "n = 1", "r²SCAN+rVV10": 3.63}, {"member": "n = 2", "r²SCAN+rVV10": 2.76}, {"member": "n = 3", "r²SCAN+rVV10": 0.92}, {"member": "n = 4", "note": "The first empty level of the film lies so near the vacuum's that it may be a state of the vacuum. Some of its molecules are on no cation, and its levels depend on how those are turned, so they aren't compared.", "r²SCAN+rVV10": 0.77}]}, {"quantity": "the vacuum's level beside the polarisation's negative face, over that beside its positive one, in eV", "methods_and_checks": ["Single points, in VASP unless another code is named, on r²SCAN+rVV10 structures that the learned potential PET-MAD searched, at 0 K with static nuclei. One-shot HSE06 is HSE06's energy and levels on r²SCAN+rVV10's orbitals, without self-consistency. It hasn't been checked against measurements. A search with twice the effort, from another seed, found a lower form, by over 0.02 J/m², in 3 of 34 films with an ending or moved ions that keep their phase. The largest gain was 0.09 J/m², or 8% of their mean surface energy. The records give the forms so found, but a film with no such start may have missed as much. With hydrogen on the faces, the levels depend on which of several nearly tied arrangements is lowest. In 33 of our first 94 watered films with several forms, those within 0.1 eV of each other differed by over 0.5 eV in the vacuum's step, and by up to 1.9 eV, or 30% of an ionisation energy."], "members": [{"member": "n = 1", "r²SCAN+rVV10": -0.64, "r²SCAN": -0.63, "PBEsol": -0.63, "LDA": -0.65}, {"member": "n = 2", "r²SCAN+rVV10": 0.33, "r²SCAN": 0.33, "PBEsol": 0.32, "LDA": 0.33}, {"member": "n = 3", "r²SCAN+rVV10": -0.96, "r²SCAN": -0.97, "PBEsol": -0.87, "LDA": -0.84}], "agreement": {"margin": 0.05, "all methods": {"on_each_member's_sign": {"agree": 3, "disagree": 0}, "on_each_pair's_order": {"agree": 3, "disagree": 0}}, "r²SCAN against r²SCAN+rVV10": {"on_each_member's_sign": {"agree": 3, "disagree": 0}, "on_each_pair's_order": {"agree": 3, "disagree": 0}, "mean_difference": 0.0, "mean_absolute_difference_as_percent_of_the_mean_size": 1.0, "mean_absolute_difference_in_changes_between_members_as_percent_of_their_mean_size": 1.6}, "PBEsol against r²SCAN+rVV10": {"on_each_member's_sign": {"agree": 3, "disagree": 0}, "on_each_pair's_order": {"agree": 3, "disagree": 0}, "mean_difference": 0.03, "mean_absolute_difference_as_percent_of_the_mean_size": 5.7, "mean_absolute_difference_in_changes_between_members_as_percent_of_their_mean_size": 7.8}, "LDA against r²SCAN+rVV10": {"on_each_member's_sign": {"agree": 3, "disagree": 0}, "on_each_pair's_order": {"agree": 3, "disagree": 0}, "mean_difference": 0.0367, "mean_absolute_difference_as_percent_of_the_mean_size": 6.7, "mean_absolute_difference_in_changes_between_members_as_percent_of_their_mean_size": 10.1}}}, {"quantity": "the polar shift in the film's middle, as a percentage of the crystal's", "methods_and_checks": ["Single points, in VASP unless another code is named, on r²SCAN+rVV10 structures that the learned potential PET-MAD searched, at 0 K with static nuclei. One-shot HSE06 is HSE06's energy and levels on r²SCAN+rVV10's orbitals, without self-consistency. It hasn't been checked against measurements. A search with twice the effort, from another seed, found a lower form, by over 0.02 J/m², in 3 of 34 films with an ending or moved ions that keep their phase. The largest gain was 0.09 J/m², or 8% of their mean surface energy. The records give the forms so found, but a film with no such start may have missed as much. With hydrogen on the faces, the levels depend on which of several nearly tied arrangements is lowest. In 33 of our first 94 watered films with several forms, those within 0.1 eV of each other differed by over 0.5 eV in the vacuum's step, and by up to 1.9 eV, or 30% of an ionisation energy."], "members": [{"member": "n = 1", "r²SCAN+rVV10": 103.0}, {"member": "n = 2", "r²SCAN+rVV10": 104.0}, {"member": "n = 3", "r²SCAN+rVV10": 101.0}, {"member": "n = 4", "note": "The first empty level of the film lies so near the vacuum's that it may be a state of the vacuum. Some of its molecules are on no cation, and its levels depend on how those are turned, so they aren't compared.", "r²SCAN+rVV10": 102.0}]}]}